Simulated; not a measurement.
{"formula": "BaZn2F6", "space_group": "P-31m", "property": "large polarons", "method": {"name": "r²SCAN, by Fröhlich's model and Feynman's solution of it, from the band masses, the Born charges and the vibrations at Γ", "program": "dft", "known_error": "In our tests on six simple semiconductors and halides, the electrons' coupling lay within 20% of the value that follows from measurements in five (listed by Devreese, arXiv:cond-mat/0004497) and was half of it in CuCl (whose measured phonon we took from memory), and holes, edges of d or f bands and compounds of Pb, Bi or Po weren't tested."}, "notes": ["Masses are in electron masses, at the polar phonons' energy from each band edge, and α is the Fröhlich coupling. The model leaves out short-range forces, which can trap a carrier whatever its α.", "Here k is in the reciprocal vectors of the cell that is given.", "The remaining notes are on the crystal's structure and ground state.", "The gap of a halide in r²SCAN is typically 25 to 35% too narrow, by our tests."], "caution": "Some of these results are doubtful; see the notes after them.", "values": {"electron_frohlich_coupling": 4.97, "electron_polaron_binding_meV": 196, "electron_polaron_mass_m_e": 2.0, "hole_frohlich_coupling": 20.8, "hole_polaron_binding_meV": null, "hole_polaron_mass_m_e": null, "mean_longitudinal_polar_phonon_meV": 37}, "structure": {"cell": {"a": 5.37, "c": 5.565}, "sites": [["Ba", "1a", 0, 0, 0], ["Zn", "2d", "1/3", "2/3", 0.5], ["F", "6k", 0.3799, 0, 0.2948]], "relaxed_in": "r²SCAN", "starting_structure": "a calculated one from the Alexandria database"}, "ground_state": {"method": "r²SCAN", "program": "dft", "energy_above_hull_meV_per_atom": 24, "magnetic_order": "none"}, "notes_on_the_results": {"notes": ["ε∞ is 2.21 and ε₀ is 8.85, and 1/ε∞ − 1/ε₀, as a mean over directions, is 0.338. The longitudinal polar modes that screen most lie between 14 and 56 meV. One mean stands for them only roughly.", "Electrons, at Γ: the conductivity mass is 0.53, and α uses ⟨√m⟩² = 0.53. Summed over the polar modes, α is 4.97, and with a mean phonon of 37 meV the length √(ħ/2mω) is 14.0 Å. The polaron is bound by 196 meV, and its mass is 2.0.", "Holes, at a point near k = (0.66, −0.33, 0.08): the conductivity mass is 8.2, and α uses ⟨√m⟩² = 9.1. Summed over the polar modes, α is 20.80, and with a mean phonon of 36 meV the length √(ħ/2mω) is 3.4 Å. The polaron is bound by 1760 meV, and its mass is 35000. By direction and band, the masses run from about 6.8 to 25 or more, so one mass stands for them only roughly. The polaron's binding and mass count as no value, since so strongly coupled a carrier may well trap itself and hop, which a large polaron's model doesn't describe."]}, "run_times": {"this_property": ["r²SCAN DFPT Γ-point phonons, permittivity and Born charges with their ground state (9 atoms, 81 k-points, further k-points of its own for the field's response): 7 s on 16 vCPUs (AMD EPYC).", "r²SCAN single point with band energies (9 atoms, 81 k-points, bands at 56 k-points): 11 s on 4 vCPUs (Intel Xeon).", "r²SCAN single point with band energies (9 atoms, 81 k-points, bands at 197 k-points): 5 s on 16 vCPUs (Intel Xeon).", "Together these used 3.9 vCPU-minutes."]}}